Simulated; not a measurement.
{"formula": "RuPt7", "space_group": "Fm-3m", "property": "electric field gradients and quadrupole couplings", "method": {"name": "r²SCAN", "program": "dft", "known_error": "These runs use the DFT code's usual PAW data, as the ground state did."}, "notes": ["The gradients are for atoms at rest. Vzz is the tensor's principal value of largest size. A site's number counts its element's sites in the structure's order.", "Spin–orbit coupling is left out, which can move the gradients at and beside Pt. In our tests it moved some heavy elements' by next to nothing, and Bi's in Bi₂Se₃ by over half.", "The remaining notes are on the crystal's structure and ground state.", "The magnetic orders were compared without spin–orbit coupling, which is strong on Ru, and can change which is lowest.", "r²SCAN can give a metal moments that are too large, or that the real one lacks, and can choose the wrong order."], "caution": "Some of these results are doubtful; see the notes after them.", "structure": {"cell": {"a": 7.86}, "sites": [["Ru", "4a", 0, 0, 0], ["Pt", "4b", 0.5, 0.5, 0.5], ["Pt", "24d", 0, 0.25, 0.25]], "relaxed_in": "r²SCAN", "starting_structure": "a calculated one from the Alexandria database"}, "values": {"sites": {"Ru": {"Vzz_1e21_V_per_m2": null}, "Pt1": {"Vzz_1e21_V_per_m2": 1.24, "asymmetry": 0.0, "Vzz_axis": "along ⟨100⟩"}, "Pt2": {"Vzz_1e21_V_per_m2": 3.87, "asymmetry": 0.66, "Vzz_axis": "along ⟨110⟩ (towards a neighbouring Ru)"}}}, "ground_state": {"method": "r²SCAN", "program": "dft", "energy_above_hull_meV_per_atom": 35, "magnetic_order": "antiferromagnetic"}, "notes_on_the_results": {"notes": ["In 10²¹ V/m², Vzz comes out as −0.09 (asymmetry 0.00) at Ru. That isn't given as a value, since it changes much with the k-points.", "At Pt1, a coarser mesh of k-points changes the gradient by 18%.", "By Löwdin's projections in the DFT code, Pt1's d orbitals hold 8.93 electrons, and dxy + dx²−y² − (dxz + dyz)/2 − dz² is +0.01, with z along the axis of Vzz; Pt2's d orbitals hold 8.92 electrons, and dxy + dx²−y² − (dxz + dyz)/2 − dz² is +0.04, with z along the axis of Vzz. These counts move charge from anions to cations, so they compare only between sites with like neighbours, and to about 0.03 electron. A positive imbalance makes Vzz more positive, but uneven p orbitals, which aren't counted, often outweigh it.", "The structure's symmetry would allow no gradient at Pt1, but the magnetic order, or a distortion too slight to be shown, breaks that symmetry.", "The gradient at Pt1 and Pt2 is what is left of large parts that cancel.", "We haven't compared a gradient at Pt1 and Pt2 with measurement, so the known error doesn't cover it.", "The gradients are those of the magnetic state, whose order, uneven filling of the orbitals or slight distortion can give a site a gradient or an asymmetry that the structure's symmetry forbids. Where it makes a site's atoms differ, the largest is given. Vzz runs from +2.89 to +3.87 at Pt2.", "The remaining notes are on the crystal's structure and ground state.", "In its magnetic order, a distortion strains the crystal by up to 0.3%, which is averaged out in the structure that is given."]}, "run_times": {"this_property": ["r²SCAN single point with electric field gradients (16 atoms, 768 k-points, spin-polarised): 1.9 min on 16 vCPUs (Intel Xeon).", "r²SCAN single point with electric field gradients on a coarser k-mesh as a check (16 atoms, 392 k-points, spin-polarised): 1.8 min on 4 vCPUs (Intel Xeon).", "r²SCAN single point (16 atoms, 392 k-points, spin-polarised): 44 s on 16 vCPUs (AMD EPYC).", "Together these used 49 vCPU-minutes."]}}